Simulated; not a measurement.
{"formula": "Ta3Mo2Cr", "space_group": "Cmmm", "property": "electric field gradients and quadrupole couplings", "method": {"name": "r²SCAN", "program": "dft", "known_error": "In our tests on 74 crystals, none a known magnet or with a U, 83 quadrupole couplings lay typically 10% from the measured ones, but small ones can be far off, and in four salts with nearly degenerate d orbitals Fe's Mössbauer splittings were mostly 1.6 to 3 times too large."}, "notes": ["The gradients are for atoms at rest. Vzz is the tensor's principal value of largest size. A coupling is the size of eQVzz/h, for the isotope's tabulated quadrupole moment Q (Stone, IAEA, INDC(NDS)-0833, 2021). A site's number counts its element's sites in the structure's order.", "Spin–orbit coupling is left out, which can move the gradients at and beside Ta. In our tests it moved some heavy elements' by next to nothing, and Bi's in Bi₂Se₃ by over half.", "The gradients are those of the magnetic state, whose order, uneven filling of the orbitals or slight distortion can give a site a gradient or an asymmetry that the structure's symmetry forbids. Where it makes a site's atoms differ, the largest is given. An NQR line leaves out the hyperfine field of that order, which would split it.", "The remaining notes are on the crystal's structure and ground state.", "r²SCAN puts the magnetic metals Cr, Fe and Co too low in energy beside many of their compounds, so one that has been made can seem unstable, most of all where that element is among its competing phases.", "r²SCAN can give a metal moments that are too large, or that the real one lacks, and can choose the wrong order."], "caution": "Some of these results are doubtful; see the notes after them.", "values": {"sites": {"Ta1": {"Vzz_1e21_V_per_m2": -2.49, "asymmetry": 0.51, "isotope": "181Ta", "quadrupole_coupling_size_MHz": 191, "highest_NQR_line_MHz": 39.7}, "Ta2": {"Vzz_1e21_V_per_m2": 1.5, "asymmetry": 0.33, "isotope": "181Ta", "quadrupole_coupling_size_MHz": 115, "highest_NQR_line_MHz": 24.4}, "Mo1": {"Vzz_1e21_V_per_m2": null}, "Mo2": {"Vzz_1e21_V_per_m2": -2.04, "asymmetry": 0.45, "isotope": "95Mo", "quadrupole_coupling_size_MHz": 1.09, "highest_NQR_line_MHz": 0.314}, "Mo3": {"Vzz_1e21_V_per_m2": 1.21, "asymmetry": 0.06, "isotope": "95Mo", "quadrupole_coupling_size_MHz": 0.642, "highest_NQR_line_MHz": 0.193}, "Cr": {"Vzz_1e21_V_per_m2": -0.6, "asymmetry": 0.17, "Vzz_axis": "along c", "isotope": "53Cr", "quadrupole_coupling_size_MHz": 2.18, "highest_NQR_line_MHz": 1.1}}}, "structure": {"cell": {"a": 4.501, "b": 13.569, "c": 6.361}, "sites": [["Ta", "4k", 0, 0, 0.2511], ["Ta", "8n", 0, 0.3325, 0.2517], ["Mo", "2b", 0.5, 0, 0], ["Mo", "2c", 0.5, 0, 0.5], ["Mo", "4i", 0, 0.1669, 0], ["Cr", "4j", 0, 0.171, 0.5]], "relaxed_in": "r²SCAN", "starting_structure": "a calculated one from the Alexandria database"}, "ground_state": {"method": "r²SCAN", "program": "dft", "energy_above_hull_meV_per_atom": 62, "magnetic_order": "antiferromagnetic"}, "notes_on_the_results": {"notes": ["In 10²¹ V/m², Vzz comes out as −1.02 (asymmetry 0.74) at Mo1. That isn't given as a value, since it changes much with the k-points.", "At Cr, a coarser mesh of k-points changes the gradient by 12%.", "By Löwdin's projections, Cr's d orbitals hold 5.14 electrons, and dxy + dx²−y² − (dxz + dyz)/2 − dz² is −0.02, with z along the axis of Vzz. These counts move charge from anions to cations, so they compare only between sites with like neighbours, and to about 0.03 electron. A positive imbalance makes Vzz more positive, but uneven p orbitals, which aren't counted, often outweigh it.", "At Ta1, Ta2, Mo2 and Mo3, a coarser mesh of k-points may change the gradient by up to a quarter, or by 0.04 × 10²¹ V/m² where it is small."]}, "run_times": {"this_property": ["r²SCAN single point with electric field gradients, 2 runs (24 atoms, spin-polarised): 1.7 min (240 k-points) and 3.0 min (576 k-points) on 16 vCPUs (Intel Xeon).", "r²SCAN single point (24 atoms, 240 k-points, spin-polarised): 40 s on 16 vCPUs (AMD EPYC).", "Together these used 86 vCPU-minutes."]}}